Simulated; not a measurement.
{"material": "amorphous SiO₂/largely crystalline HfO₂ with an oxide layer of 75% Gd and 25% Ba", "family": "dipole layers between amorphous silica and largely crystalline hafnia", "design": {"dopant": "Ba", "codopant": "Gd", "share": 75}, "added_cations_1e14_per_cm2": {"Ba": 1.81, "Gd": 5.44}, "method": "Learned potentials made this structure. NEP89 quenched the two films, and PET-MAD relaxed them, and then, with every mass set to 25 u, melted the middle of the stack at 5000 K, held it at 3200 K for 4.5 ps, cooled it to 1400 K in 9 ps and then to 100 K, and relaxed it. r²SCAN in VASP at 420 eV (PAW, Γ point, dipole correction) then relaxed it for up to 12 steps, towards 0.12 eV/Å. Atoms tagged 0 stayed where the potentials put them, and those tagged 2 moved as one body. A threshold shift is the vacuum step of a blank, which is the same stack with a layer of HfO₂, less this stack's. The learned potential is poor for open 4f shells, so it melted Y in place of Gd, and only the DFT relaxation tells the two apart. There Gd is trivalent, with its 4f electrons held in the core, so their levels are left out of the gap. Our DFT code has no PAW file of Eu, Gd or Yb with 4f in the core, so VASP calculated these cells. The undoped ones are our DFT code's.", "check_against_measurements": "This method missed its check: for six elements, differences between mean shifts were 0.32 V off, where 0.25 was allowed and predicting no change gives 0.44. That supports a large change's direction, and not its size. The other quantities are unchecked. No measured shift was compared for Ba. Measured with Gd alone, in other stacks: about −0.35 V from a cap of unknown dose, though +0.11 V without the gate's silicon overlayer (Caraveo-Frescas et al., Applied Physics Letters, 2012).", "limits": "There is no silicon channel, gate metal or fixed charge, and the layer was put at the interface by hand. The potentials have no explicit long-range electrostatics. PET-MAD's energies favour large dipoles more than r²SCAN's do, so it probably exaggerates differences between layers. The slab's free faces can set its gap. The melt's height is fixed by an assumed volume for each oxide, which the added thickness mostly repeats.", "note": "This is one small glass. Its step scatters from glass to glass by 0.6 to 1.2 V, depending on the layer, so only the mean of many is a prediction. A state's shares are of its weight inside VASP's PAW spheres, and another division would give other shares.", "zero_of_the_shifts": "The blank only adds HfO₂ to HfO₂, which should shift nothing, yet its vacuum step lies 0.26 ± 0.05 V from that of the stack with no layer, for an unknown cause. So the zero of these shifts is unsure by about that much, and those from the blank were mostly more negative than the measured ones.", "threshold_shift_of_all_cells_V": {"mean": -0.857, "standard_error": 0.074, "cells": 128, "mean_from_the_stack_with_no_layer": -0.592}, "r2SCAN": {"vacuum_step_hafnia_less_silica_eV": -1.712, "slab_gap_eV": 3.312, "highest_filled_state_shares": {"O": 0.94, "Si": 0.0, "Hf": 0.01, "Gd": 0.06, "Ba": 0.0}, "lowest_empty_state_shares": {"O": 0.14, "Si": 0.0, "Hf": 0.86, "Gd": 0.0, "Ba": 0.0}, "threshold_shift_V": 0.067, "largest_force_left_eV_per_angstrom": 0.168, "dopants": {"Ba": {"effective_coordination_number": 6.32, "oxygen_bond_angstrom": 2.723, "share_of_its_oxygens_on_Si": 0.8, "share_of_its_oxygens_on_Hf": 0.27}, "Gd": {"effective_coordination_number": 4.78, "oxygen_bond_angstrom": 2.258, "share_of_its_oxygens_on_Si": 0.58, "share_of_its_oxygens_on_Hf": 0.42}}, "Si_O_Si_bridges": 40, "oxygens_on_one_Si": 16, "O_O_bonds": 0}, "structure_from_the_learned_potentials": {"cell_angstrom": [10.5, 10.5, 29.0], "elements": "O Si Si O O Si Si O O Si O O Si O O O O O Si O O O O O O O O O Si O O Si O O O Si Si O O O Si O O O Si O O Si O O Si Si Si O Si O O O O Si O O Si Si Si O Si Si O O O O O O Hf O Hf Hf O O O O Hf Hf O Hf O O O O O O Hf Hf O O Hf Hf O O Hf O O Hf Hf O O O O Hf Hf O O Hf O O Hf O O O O O Hf O O Hf O Hf O Hf O O O O Hf O O O Hf O O O O Hf Gd O Gd O O O Ba Gd O Gd O O Ba Gd O Gd O O O", "tags": "0111010000010110100011110101010100000000111101111010001110010101110110011122112221212211122212112211221222211112112111221212121112222212112211211111111111111111111", "positions_angstrom": [[0.079, 10.281, 7.486], [5.853, 3.059, 15.53], [7.746, 5.658, 10.71], [0.921, 3.616, 9.62], [1.404, 2.57, 7.282], [7.047, 3.308, 8.933], [5.028, 10.358, 6.85], [2.867, 2.865, 5.172], [10.083, 4.404, 7.505], [9.795, 4.608, 5.894], [2.537, 8.238, 8.254], [8.054, 2.293, 9.784], [1.362, 2.436, 5.66], [10.016, 8.275, 15.104], [3.836, 10.305, 10.817], [9.0, 10.304, 5.327], [8.574, 4.738, 11.766], [5.268, 10.115, 8.429], [1.043, 3.939, 8.082], [8.203, 4.44, 5.543], [8.516, 9.269, 9.106], [6.198, 5.976, 11.186], [9.913, 1.556, 12.275], [0.286, 8.531, 9.925], [4.459, 1.349, 6.546], [9.303, 9.527, 11.65], [0.972, 0.906, 5.27], [5.203, 8.158, 10.126], [0.024, 10.211, 5.848], [3.697, 6.498, 11.675], [4.045, 9.175, 6.317], [2.934, 0.203, 12.144], [6.815, 3.069, 7.326], [0.403, 8.743, 5.327], [2.076, 5.134, 7.687], [9.358, 0.05, 8.538], [3.682, 5.298, 7.909], [0.218, 3.483, 5.133], [10.279, 6.094, 5.444], [7.656, 1.917, 5.207], [4.835, 6.64, 10.531], [1.651, 4.836, 12.112], [6.976, 3.665, 16.618], [1.381, 10.396, 11.719], [0.621, 7.326, 6.067], [4.312, 5.543, 9.409], [3.088, 1.764, 12.578], [5.144, 9.799, 10.008], [6.412, 0.137, 10.61], [2.228, 7.192, 5.856], [8.448, 8.015, 14.979], [4.264, 2.882, 6.018], [7.805, 0.562, 6.072], [8.265, 0.832, 7.617], [9.224, 8.512, 10.361], [5.786, 2.764, 9.922], [7.512, 4.835, 9.293], [6.435, 10.212, 6.068], [4.238, 3.925, 7.275], [1.999, 6.365, 11.677], [4.31, 6.599, 7.155], [1.637, 6.494, 10.04], [3.308, 7.849, 6.865], [10.35, 0.298, 11.381], [1.186, 7.626, 8.955], [10.135, 0.716, 9.805], [7.058, 3.302, 5.755], [6.841, 1.702, 10.782], [1.434, 7.474, 12.648], [5.545, 3.432, 5.138], [0.199, 7.421, 7.652], [6.988, 2.023, 12.32], [9.691, 9.073, 18.192], [9.545, 2.274, 18.045], [4.083, 3.764, 22.341], [0.201, 3.766, 23.815], [5.534, 8.811, 19.708], [2.973, 7.285, 17.743], [5.499, 5.518, 21.858], [2.969, 5.513, 22.053], [2.643, 0.262, 23.863], [9.536, 0.347, 20.093], [6.747, 2.013, 23.441], [0.159, 5.34, 19.621], [8.22, 5.514, 22.053], [6.748, 9.012, 23.441], [7.611, 9.276, 14.335], [9.273, 2.827, 14.77], [6.152, 1.501, 15.122], [7.892, 7.262, 23.865], [5.452, 3.766, 23.813], [5.496, 2.016, 21.856], [0.036, 1.819, 16.059], [1.498, 9.011, 23.443], [1.678, 0.36, 20.16], [9.468, 3.7, 20.194], [1.498, 5.512, 23.443], [4.084, 7.264, 22.342], [8.542, 7.064, 10.542], [9.847, 7.296, 20.117], [1.498, 2.013, 23.441], [0.202, 0.266, 23.814], [4.211, 3.829, 20.272], [9.335, 3.763, 22.341], [9.334, 7.265, 22.341], [0.201, 7.268, 23.817], [0.247, 2.017, 21.857], [7.769, 7.761, 16.509], [1.211, 1.129, 17.867], [8.358, 7.52, 18.348], [5.247, 5.532, 19.715], [2.97, 9.012, 22.053], [1.961, 8.793, 18.645], [8.054, 3.637, 18.31], [7.893, 0.262, 23.864], [8.814, 0.541, 16.253], [8.499, 0.318, 18.161], [1.436, 3.688, 19.402], [2.642, 7.26, 23.866], [2.969, 2.015, 22.052], [6.704, 6.975, 19.423], [8.219, 9.014, 22.053], [3.004, 0.168, 18.341], [2.644, 3.762, 23.867], [1.497, 5.996, 18.268], [9.333, 0.264, 22.34], [1.604, 3.069, 15.969], [5.37, 2.174, 19.73], [4.606, 0.187, 20.091], [4.083, 0.264, 22.34], [5.451, 0.268, 23.814], [0.249, 5.518, 21.859], [8.22, 2.014, 22.051], [5.451, 7.267, 23.816], [0.418, 9.232, 19.785], [0.248, 9.017, 21.857], [4.453, 8.816, 18.063], [4.236, 5.639, 17.977], [6.748, 5.512, 23.443], [5.498, 9.016, 21.858], [4.217, 7.262, 20.249], [6.592, 4.004, 19.575], [7.894, 3.762, 23.865], [0.473, 1.972, 19.658], [8.044, 0.917, 14.078], [3.413, 0.136, 16.433], [8.104, 4.574, 14.049], [0.974, 0.538, 14.916], [6.07, 4.012, 14.208], [7.051, 1.668, 18.723], [4.437, 3.818, 12.155], [1.458, 8.728, 14.436], [8.108, 6.621, 14.228], [2.977, 1.545, 14.907], [3.301, 9.908, 13.515], [3.903, 2.035, 18.424], [5.239, 9.114, 15.466], [2.84, 3.839, 17.601], [7.222, 9.366, 18.802], [0.016, 3.543, 11.466], [9.045, 5.483, 18.268], [4.288, 3.199, 15.928], [2.824, 7.664, 15.877]]}, "structure_after_r2SCAN": {"cell_angstrom": [10.5, 10.5, 29.0], "elements": "O Si Si O O Si Si O O Si O O Si O O O O O Si O O O O O O O O O Si O O Si O O O Si Si O O O Si O O O Si O O Si O O Si Si Si O Si O O O O Si O O Si Si Si O Si Si O O O O O O Hf O Hf Hf O O O O Hf Hf O Hf O O O O O O Hf Hf O O Hf Hf O O Hf O O Hf Hf O O O O Hf Hf O O Hf O O Hf O O O O O Hf O O Hf O Hf O Hf O O O O Hf O O O Hf O O O O Hf Gd O Gd O O O Ba Gd O Gd O O Ba Gd O Gd O O O", "tags": "0111010000010110100011110101010100000000111101111010001110010101110110011122112221212211122212112211221222211112112111221212121112222212112211211111111111111111111", "positions_angstrom": [[0.079, 10.281, 7.486], [5.251, 3.096, 15.268], [7.66, 5.665, 10.616], [0.949, 3.613, 9.628], [1.404, 2.57, 7.282], [6.976, 3.34, 8.898], [5.028, 10.358, 6.85], [2.867, 2.865, 5.172], [10.083, 4.404, 7.505], [9.795, 4.608, 5.894], [2.537, 8.238, 8.254], [7.946, 2.335, 9.797], [1.362, 2.436, 5.66], [9.437, 8.354, 14.783], [3.661, 10.355, 10.72], [9.0, 10.304, 5.327], [8.503, 4.708, 11.606], [5.268, 10.115, 8.429], [1.043, 3.939, 8.082], [8.203, 4.44, 5.543], [8.478, 9.27, 9.045], [6.132, 5.974, 11.17], [9.606, 1.528, 12.222], [0.224, 8.527, 9.898], [4.459, 1.349, 6.546], [9.128, 9.483, 11.593], [0.972, 0.906, 5.27], [5.132, 8.214, 10.188], [0.024, 10.211, 5.848], [3.606, 6.563, 11.686], [4.045, 9.175, 6.317], [2.677, 0.236, 11.997], [6.815, 3.069, 7.326], [0.403, 8.743, 5.327], [2.076, 5.134, 7.687], [9.358, 0.05, 8.538], [3.682, 5.298, 7.909], [0.218, 3.483, 5.133], [10.279, 6.094, 5.444], [7.656, 1.917, 5.207], [4.77, 6.682, 10.565], [1.588, 4.867, 12.102], [6.424, 3.695, 16.288], [1.138, 10.302, 11.686], [0.621, 7.326, 6.067], [4.254, 5.582, 9.425], [2.616, 1.83, 12.329], [5.035, 9.842, 10.007], [6.252, 0.223, 10.69], [2.228, 7.192, 5.856], [7.891, 7.951, 14.639], [4.264, 2.882, 6.018], [7.805, 0.562, 6.072], [8.265, 0.832, 7.617], [9.153, 8.482, 10.296], [5.648, 2.78, 9.772], [7.387, 4.882, 9.194], [6.435, 10.212, 6.068], [4.238, 3.925, 7.275], [1.909, 6.394, 11.653], [4.31, 6.599, 7.155], [1.6, 6.492, 10.012], [3.308, 7.849, 6.865], [10.133, 0.287, 11.377], [1.17, 7.642, 8.95], [10.056, 0.75, 9.804], [7.058, 3.302, 5.755], [6.668, 1.805, 10.73], [1.232, 7.508, 12.529], [5.545, 3.432, 5.138], [0.199, 7.421, 7.652], [6.691, 2.292, 12.238], [8.926, 9.111, 17.902], [8.821, 2.281, 17.756], [3.279, 3.808, 21.989], [-0.603, 3.811, 23.464], [4.817, 8.848, 19.398], [2.28, 7.322, 17.542], [4.694, 5.563, 21.506], [2.165, 5.558, 21.701], [1.839, 0.307, 23.512], [8.754, 0.386, 19.777], [5.942, 2.057, 23.09], [-0.599, 5.381, 19.317], [7.416, 5.559, 21.701], [5.943, 9.057, 23.09], [6.981, 9.171, 14.004], [8.714, 2.787, 14.568], [5.547, 1.533, 14.854], [7.088, 7.307, 23.513], [4.648, 3.811, 23.461], [4.692, 2.061, 21.504], [-0.549, 1.798, 15.821], [0.694, 9.056, 23.091], [0.908, 0.388, 19.889], [8.678, 3.743, 19.876], [0.693, 5.557, 23.092], [3.28, 7.308, 21.99], [8.461, 7.05, 10.426], [9.064, 7.34, 19.794], [0.693, 2.057, 23.089], [-0.602, 0.311, 23.463], [3.451, 3.892, 19.917], [8.531, 3.808, 21.989], [8.53, 7.31, 21.99], [-0.603, 7.313, 23.466], [-0.557, 2.062, 21.506], [7.187, 7.684, 16.164], [0.46, 1.088, 17.611], [7.636, 7.549, 18.034], [4.544, 5.58, 19.4], [2.166, 9.057, 21.701], [1.207, 8.825, 18.366], [7.363, 3.662, 18.024], [7.089, 0.307, 23.512], [8.196, 0.511, 15.985], [7.748, 0.357, 17.862], [0.636, 3.712, 19.118], [1.838, 7.305, 23.514], [2.165, 2.06, 21.7], [5.975, 7.041, 19.134], [7.415, 9.059, 21.701], [2.282, 0.159, 18.078], [1.839, 3.807, 23.515], [0.805, 6.041, 18.065], [8.529, 0.309, 21.988], [0.982, 3.078, 15.738], [4.618, 2.224, 19.395], [3.865, 0.22, 19.778], [3.278, 0.309, 21.988], [4.647, 0.312, 23.462], [-0.556, 5.563, 21.507], [7.416, 2.059, 21.7], [4.647, 7.311, 23.465], [-0.343, 9.28, 19.46], [-0.556, 9.061, 21.505], [3.706, 8.869, 17.81], [3.577, 5.721, 17.67], [5.944, 5.557, 23.091], [4.694, 9.061, 21.506], [3.458, 7.303, 19.907], [5.825, 4.036, 19.196], [7.089, 3.807, 23.514], [-0.286, 1.994, 19.359], [7.509, 0.83, 13.866], [2.702, 0.114, 16.19], [7.526, 4.442, 13.727], [0.421, 0.588, 14.651], [5.4, 4.055, 13.952], [6.303, 1.708, 18.408], [4.066, 3.775, 11.794], [0.946, 8.832, 14.239], [7.684, 6.538, 13.89], [2.468, 1.625, 14.691], [3.047, 10.027, 13.4], [3.126, 2.032, 18.158], [4.662, 9.068, 15.272], [2.166, 3.922, 17.378], [6.431, 9.394, 18.357], [-0.047, 3.502, 11.479], [8.325, 5.518, 17.975], [3.728, 3.223, 15.793], [2.185, 7.66, 15.688]]}, "run_times": ["melt and quench of 2 cells with the learned potential PET-MAD, 64 runs (163 atoms): 2,073 to 5,103 s each on 4 vCPUs (AMD EPYC, Intel Xeon).", "r²SCAN relaxation in VASP, 128 runs (163 atoms): 1,079 to 4,768 s each on 16 vCPUs (AMD EPYC, Intel Xeon).", "HSE06 single point in VASP, 4 runs (163 atoms): 1,829 to 2,457 s each on 16 vCPUs (AMD EPYC, Intel Xeon)."]}